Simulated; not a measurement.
{"formula": "CsGdS2", "space_group": "R-3m", "property": "lattice thermal conductivity", "of": {"temperature_K": 300}, "method": {"name": "the phonons' Boltzmann equation with three-phonon, four-phonon and isotope scattering but none by spins, and wave-like tunnelling between branches, on forces from r²SCAN+rVV10", "program": "The DFT code, phono3py 4.13 and FourPhonon 1.3, with our own scripts for the force constants", "known_error": "In our test of r²SCAN near 300 K on 44 crystals that are bonded in three dimensions, it lay typically 13% above single crystals' measured values and 50% above polycrystals', and one in ten was off by a factor of 2. None of those was a metal or a magnet, or held hydrogen."}, "notes": ["The conductivity is a mean over directions, for the perfect lattice as it is at 0 K, whether or not that survives to this temperature.", "The force constants were fitted to the forces in 78 randomly displaced supercells, with Born charges found by perturbation theory with PBEsol, on the crystal as relaxed in that.", "The strongest bonds set the cubic forces' share, which says little of a loosely held atom.", "The carriers' medians are weighted by the heat that each mode carries, and that of the free path needn't be the product of the other two. These medians follow whichever modes still carry the heat, so more scattering can raise them.", "Branches are counted from the lowest at each wavevector.", "The phonons' mesh has 3,969 wavevectors, and a listed mode's share of the heat is that of all its equivalent wavevectors together. The modes nearest Γ also stand for the longer waves that the mesh misses, so their shares, and those of the lowest frequencies, depend on the mesh.", "Tunnelling between branches is in the conductivity, and is left out of the shares of the heat and of the medians.", "The grains' walls are taken to scatter every phonon. The values by axis within one grain include tunnelling.", "The heat capacity and the diffusivity too are the vibrations' alone.", "Wavevectors q are in the reciprocal axes of the conventional cell.", "The remaining notes are on the crystal's structure and ground state.", "The gap in r²SCAN+rVV10 is typically 20 to 30% too narrow, by our tests.", "r²SCAN+rVV10 can choose the wrong magnetic order, or give one to a crystal that really has none."], "caution": "Some of these results are doubtful; see the notes after them.", "values": {"conductivity_W_per_m_K": 3.8, "conductivity_by_axis_W_per_m_K": {"a": 4.3, "b": 4.3, "c": 2.8}, "isotopically_pure_conductivity_W_per_m_K": 3.9, "conductivity_in_100_nm_grains_W_per_m_K": 2.7, "conductivity_by_axis_within_one_100_nm_grain_W_per_m_K": {"a": 3.2, "b": 3.2, "c": 1.7}, "frequency_below_which_heat_is_carried_in_100_nm_grains_cm-1": {"50%": 58, "90%": 115}, "percent_of_heat_by_the_lowest_three_branches_in_100_nm_grains": 56, "lattice_thermal_diffusivity_mm2_per_s": 2.8, "isochoric_heat_capacity_MJ_per_m3_K": 1.34, "heat_carriers": {"median_free_path_nm": 26, "median_speed_km_per_s": 1.9, "median_lifetime_ps": 13, "percent_of_heat_capacity_that_carries_half_the_heat": 2.9}, "frequency_below_which_heat_is_carried_cm-1": {"50%": 49, "90%": 106}, "percent_of_heat_by_frequency_cm-1": {"0 to 20": 15, "20 to 40": 24, "40 to 60": 24, "60 to 80": 13, "80 to 100": 12, "100 to 120": 7, "120 to 140": 2, "over 140": 5}, "percent_of_heat_by_branch": {"1": 25, "2": 21, "3": 18, "4": 6, "5": 18, "6": 6, "7 to 12": 5}, "modes_that_carry_the_most_heat": [{"branch": 3, "at": "q = (1/21, 0, 0)", "equivalent_wavevectors": 6, "frequency_cm-1": 18, "speed_km_per_s": 4.1, "lifetime_ps": 67, "percent_of_heat": 3.0}, {"branch": 1, "at": "q = (0, 1/21, 1/3)", "equivalent_wavevectors": 6, "frequency_cm-1": 15, "speed_km_per_s": 2.5, "lifetime_ps": 150, "percent_of_heat": 2.3}, {"branch": 2, "at": "q = (1/21, 0, 1/3)", "equivalent_wavevectors": 6, "frequency_cm-1": 16, "speed_km_per_s": 2.5, "lifetime_ps": 130, "percent_of_heat": 1.9}, {"branch": 3, "at": "q = (0, 0, 1/3)", "equivalent_wavevectors": 2, "frequency_cm-1": 19, "speed_km_per_s": 4.2, "lifetime_ps": 100, "percent_of_heat": 1.9}, {"branch": 2, "at": "q = (1/21, 0, 0)", "equivalent_wavevectors": 6, "frequency_cm-1": 11, "speed_km_per_s": 2.5, "lifetime_ps": 87, "percent_of_heat": 1.4}, {"branch": 1, "at": "q = (1/21, 0, 1/3)", "equivalent_wavevectors": 6, "frequency_cm-1": 12, "speed_km_per_s": 1.9, "lifetime_ps": 160, "percent_of_heat": 1.3}, {"branch": 3, "at": "q = (0, 1/21, 1/3)", "equivalent_wavevectors": 6, "frequency_cm-1": 25, "speed_km_per_s": 3.8, "lifetime_ps": 37, "percent_of_heat": 1.3}, {"branch": 1, "at": "q = (1/21, 1/21, 1/3)", "equivalent_wavevectors": 12, "frequency_cm-1": 20, "speed_km_per_s": 2.5, "lifetime_ps": 43, "percent_of_heat": 1.0}], "heat_capacity_weighted_anharmonic_linewidth_percent_of_frequency": 1.6, "cubic_forces_at_classical_thermal_displacements_percent_of_harmonic": 20, "four_phonon_percent_of_heat_carrying_phonons_scattering": 13, "tunnelling_percent_of_conductivity": 1}, "structure": {"cell": {"a": 4.106, "c": 24.085}, "sites": [["Cs", "3a", 0, 0, 0], ["Gd", "3b", 0, 0, 0.5], ["S", "6c", 0, 0, 0.2281]], "relaxed_in": "r²SCAN+rVV10", "starting_structure": "a measured one from the Crystallography Open Database"}, "ground_state": {"method": "r²SCAN+rVV10", "program": "dft", "energy_above_hull_meV_per_atom": 0, "magnetic_order": "antiferromagnetic"}, "notes_on_the_results": {"notes": ["The forces are those of the antiferromagnetic state that was calculated, at 0 K. Its spins then have less symmetry than the crystal, so the fit averages the force constants over their domains, and misses the harmonic forces by 0.8%. Heat that the spins carry is left out, and so is their scattering of phonons. That scattering would lower the lattice's part, above all where the spins are disordered. In our test at 300 K, MnF₂, MnO and MnTe, and NiO and Fe₂O₃ with a U, came out at 0.7 to 1.4 times their measured conductivities, but Cr₂O₃ at 3.4 times.", "The conductivity would be 20% higher without four-phonon scattering, and 5% lower in the relaxation-time approximation.", "Our own correction for the longest sound waves, which phono3py's mesh samples poorly, gives 7% of the conductivity.", "By the fitted force constants, the lowest optical mode at Γ is 59 cm⁻¹, moving the atoms mostly perpendicular to c, with 62% of its kinetic energy on Cs and 33% on Gd; and the lowest mode of the waves that double the cell, at q = (0, 0, 3/2), is 37 cm⁻¹, moving the atoms mostly perpendicular to c, with 79% of its kinetic energy on Gd and 21% on S. Under 40 cm⁻¹ the fit can be off by tens of cm⁻¹, and can hide a weak instability. A mode can be low because its atoms are heavy, so these shares needn't show which atom is held most loosely.", "A separate calculation of its harmonic spectrum, by frozen waves, found no imaginary mode at its own wavevectors."]}, "run_times": {"this_property": ["Drawing of randomly displaced supercells: 1 s on 4 vCPUs (AMD EPYC).", "r²SCAN+rVV10 single point, 82 runs (spin-polarised): from 10 s (24 atoms, 2×2×2 k-mesh) to 71 s (40 atoms, 18 k-points) on 16 vCPUs, summing to 28 min.", "PBEsol single point, 2 runs (8 atoms, spin-polarised): 11 s (48 k-points) and 21 s (200 k-points) on 4 vCPUs (AMD EPYC).", "PBEsol relaxation (8 atoms, 48 k-points, spin-polarised, 5 steps): 15 s on 4 vCPUs (AMD EPYC).", "PBEsol single point with band energies, 2 runs (8 atoms, 200 k-points, spin-polarised): 10 s (bands at 32 k-points) and 11 s (bands at 88 k-points) on 16 vCPUs (AMD EPYC).", "PBEsol single point with band energies (8 atoms, 200 k-points, bands at 11 k-points, spin-polarised): 18 s on 4 vCPUs (AMD EPYC).", "PBEsol DFPT permittivity and Born charges with their ground state (8 atoms, 80 k-points, further k-points of its own for the field's response, spin-polarised): 36 s on 16 vCPUs (AMD EPYC).", "phono3py and FourPhonon, phonon Boltzmann transport with three-phonon scattering and randomly sampled four-phonon processes, after a fit of force constants to given forces (4 atoms, 3,969 three-phonon q-points): 5.0 min on 16 vCPUs (AMD EPYC).", "Together these used 9.2 vCPU-hours."]}}